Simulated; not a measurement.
{"formula": "V3C", "space_group": "Pnma", "property": "electric field gradients and quadrupole couplings", "method": {"name": "r²SCAN", "program": "dft", "known_error": "In our tests on 74 crystals, 83 quadrupole couplings of various elements lay typically 10% from the measured ones, and within 25% four times in five, though small ones can be far off."}, "notes": ["The gradients are for atoms at rest. Vzz is the tensor's principal value of largest size. A coupling is the size of eQVzz/h, for the isotope's tabulated quadrupole moment Q (Stone, IAEA, INDC(NDS)-0833, 2021). A site's number counts its element's sites in the structure's order."], "caution": "Some of these results are doubtful; see the notes after them.", "structure": {"cell": {"a": 5.468, "b": 6.58, "c": 4.841}, "sites": [["V", "4c", 0.0313, 0.25, 0.1614], ["V", "8d", 0.1774, 0.0594, 0.6548], ["C", "4c", 0.3676, 0.25, 0.9486]], "relaxed_in": "r²SCAN", "starting_structure": "a guess, made by putting other elements into another crystal's structure, and relaxing or resizing it with learned potentials"}, "values": {"sites": {"V1": {"Vzz_1e21_V_per_m2": -4.41, "asymmetry": 0.17, "Vzz_axis": "towards a neighbouring C", "isotope": "51V", "quadrupole_coupling_size_MHz": 5.55, "highest_NQR_line_MHz": 1.19}, "V2": {"Vzz_1e21_V_per_m2": 3.57, "asymmetry": 0.52, "Vzz_axis": "at 59° to its shortest bond (to C)", "isotope": "51V", "quadrupole_coupling_size_MHz": 4.49, "highest_NQR_line_MHz": 0.935}, "C": {"Vzz_1e21_V_per_m2": -0.7, "asymmetry": 0.31}}}, "ground_state": {"method": "r²SCAN", "program": "dft", "energy_above_hull_meV_per_atom": 54, "magnetic_order": "none"}, "notes_on_the_results": {"notes": ["By Löwdin's projections, V1's d orbitals hold 3.95 electrons, and dxy + dx²−y² − (dxz + dyz)/2 − dz² is +0.04, with z along the axis of Vzz; V2's d orbitals hold 3.95 electrons, and dxy + dx²−y² − (dxz + dyz)/2 − dz² is +0.03, with z along the axis of Vzz. These counts move charge from anions to cations, so they compare only between sites with like neighbours, and to about 0.03 electron. A positive imbalance makes Vzz more positive, but uneven p orbitals, which aren't counted, often outweigh it.", "At C, a coarser mesh of k-points may change the gradient by up to a quarter, or by 0.04 × 10²¹ V/m² where it is small.", "The remaining notes are on the crystal's structure and ground state.", "Another structure of this formula, one from Alexandria in space group Cmcm, lies 25 meV per atom below the crystal."]}, "run_times": {"this_property": ["r²SCAN single point with electric field gradients, 2 runs (16 atoms): 5 s (504 k-points) and 33 s (1,056 k-points) on 16 vCPUs.", "r²SCAN single point (16 atoms, 504 k-points): 17 s on 16 vCPUs (Intel Xeon).", "Together these used 15 vCPU-minutes."]}}